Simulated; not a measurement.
{"formula": "TiNb2B4", "space_group": "Immm", "property": "electric field gradients and quadrupole couplings", "method": {"name": "r²SCAN", "program": "dft", "known_error": "In our tests on 74 crystals, 83 quadrupole couplings of various elements lay typically 10% from the measured ones, and within 25% four times in five, though small ones can be far off."}, "notes": ["The gradients are for atoms at rest. Vzz is the tensor's principal value of largest size. A coupling is the size of eQVzz/h, for the isotope's tabulated quadrupole moment Q (Stone, IAEA, INDC(NDS)-0833, 2021). A site's number counts its element's sites in the structure's order."], "caution": "Some of these results are doubtful; see the notes after them.", "values": {"sites": {"Ti": {"Vzz_1e21_V_per_m2": -1.91, "asymmetry": 0.93, "isotope": "49Ti", "quadrupole_coupling_size_MHz": 11.4, "highest_NQR_line_MHz": 2.22}, "Nb": {"Vzz_1e21_V_per_m2": -3.39, "asymmetry": 0.49, "isotope": "93Nb", "quadrupole_coupling_size_MHz": 26.3, "highest_NQR_line_MHz": 4.29}, "B1": {"Vzz_1e21_V_per_m2": -0.32, "asymmetry": 0.6, "Vzz_axis": "along c (towards a neighbouring B)", "isotope": "11B", "quadrupole_coupling_size_MHz": 0.31, "highest_NQR_line_MHz": 0.164}, "B2": {"Vzz_1e21_V_per_m2": -0.13, "asymmetry": 0.91, "Vzz_axis": "along b", "isotope": "11B", "quadrupole_coupling_size_MHz": 0.127, "highest_NQR_line_MHz": 0.072}}}, "structure": {"cell": {"a": 3.109, "b": 3.281, "c": 13.988}, "sites": [["Ti", "2a", 0, 0, 0], ["Nb", "4j", 0.5, 0, 0.1844], ["B", "4i", 0, 0, 0.4377], ["B", "4j", 0.5, 0, 0.3706]], "relaxed_in": "r²SCAN", "starting_structure": "a calculated one from the Open Quantum Materials Database"}, "ground_state": {"method": "r²SCAN", "program": "dft", "energy_above_hull_meV_per_atom": 18, "magnetic_order": "none"}, "notes_on_the_results": {"notes": ["By Löwdin's projections, B1's p orbital along the axis of Vzz holds 0.88 electrons, and the two across it 0.88 each on average; B2's p orbital along the axis of Vzz holds 0.92 electrons, and the two across it 0.86 each on average. These counts move charge from anions to cations, so they compare only between sites with like neighbours, and to about 0.03 electron. In our tests an imbalance of under 0.2 electron followed the gradient poorly.", "At Ti and Nb, a coarser mesh of k-points may change the gradient by up to a quarter, or by 0.04 × 10²¹ V/m² where it is small.", "Where the asymmetry is near 1, Vzz's sign and axis say little."]}, "run_times": {"this_property": ["r²SCAN single point with electric field gradients, 2 runs (7 atoms): 6 s (2,700 k-points) and 12 s (5,760 k-points) on 16 vCPUs (AMD EPYC).", "r²SCAN single point (7 atoms, 1,296 k-points): 15 s on 4 vCPUs (AMD EPYC).", "Together these used 5.8 vCPU-minutes."]}}